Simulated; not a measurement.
{"step": "CH3C* → CH2C* + H*", "face": "Ir(111)", "about": "Part of a network of reactions for the thermal atomic layer deposition of Ir on itself. The slab was cut from the crystal at rev-vdW-DF2's lattice (a = 3.859 Å), and is 11.1 Å thick, with its lowest 67% of atoms held. In rev-vdW-DF2's tests of this slab with Cl, CO and an adatom, a finer k-mesh than the energies' moved an energy of adsorption by up to 0.02 eV (1.0%), a wider cell (where the site was the same) by 0.05 eV (2.3%), and more held layers by 0.06 eV (2.9%), where the percentages are of those energies' mean size.", "method": "Plane-wave PAW DFT in our DFT code. rev-vdW-DF2 made the structures and vibrations, from starts that learned potentials proposed, and r²SCAN+rVV10, optB88-vdW and RPBE are single points on those structures. optB88-vdW is close kin to rev-vdW-DF2, so their agreement shows little, and RPBE has no dispersion, so it binds large fragments too weakly. A star marks what is adsorbed. Each fragment is alone in its cell on a clean face, where a film that grows is crowded and rough. Energies are electronic, with no zero-point energy unless they say so. The slab is Ir96, with its lowest 64 atoms held, in a cell of 1.03 nm² by 27.5 Å, with a dipole correction. Its k-mesh is 2×2 shifted for structures and 3×3 shifted for energies, which are extrapolated from a Gaussian smearing of 0.2 eV. Each energy had a search for lower electronic states. rev-vdW-DF2's also tested for a magnet, and the other methods have spin only where it found one. Wavenumbers are with the slab held still, so by the reduced mass the stretch of a bond to one of its atoms is too low, by up to about half where that atom is much the lighter. Reactants and products are each at their lowest found, and apart, from runs that aren't among those timed here. Atoms count as bonded within 1.22 times the sum of their covalent radii plus 0.1 Å, and hollows of different stacking aren't told apart.", "search": "The learned potential PET-MAD began 18 scans and 40 guesses with the bonds half made, and refined the lowest, which it also tried at 24 other places. DFT tried 2 of the lowest paths, and a lower one may exist. Moves between sites and conformers are taken to be faster than the step. One calculator jumped between all these structures, which is the likely cause of any warning on its trajectory's energy.", "known_errors": ["Against 15 barriers of small molecules on Ru, Rh, Ir and NiAl, derived from measurements (three are those of functionals that match molecular beams, one of them RPBE), the mean absolute error was 0.41 eV (46% of the mean size) in rev-vdW-DF2, 0.50 (55%) in r²SCAN+rVV10, 0.35 (39%) in optB88-vdW and 0.16 (18%) in RPBE. On average rev-vdW-DF2 put the 7 from the gas 0.56 eV (77%) too low, the 5 splittings on the surface 0.29 eV (31%) too low and the 3 recombinations 0.28 eV (22%) too high. In rev-vdW-DF2, 29 differences between them of over 0.2 eV (0.87 on average) were 58% off, and 86% had the right sign. So rev-vdW-DF2 missed our pass mark (0.2 eV and 25%, with differences under 50% off and 85% right in sign). RPBE met it. Trends between faces are barely tested. No measured case had a halogen, a precursor or a large ligand, or was on Mo or a silicide.", "A random 162 steps were searched again on PET-MAD alone, about three times as hard and from another seed. In rev-vdW-DF2 its top was over 0.1 eV lower (about 14% of a typical barrier) in 24, and that much higher in 11. Only 10 of the lower ones were converged saddles that lead to the products, and those were at most 0.5 eV lower.", "As a test of the program alone, VASP made r²SCAN+rVV10 single points on the same structures for 1099 steps of smaller fragments without spin. Its barriers differed from our DFT code's by a mean 0.004 eV (0.6% of their mean size), and by at most 0.03."], "outcome": "The top is a saddle that was converged on DFT's forces, with a negative curvature along its mode. DFT relaxations from its two sides gave the structures before and after it. Those could stop at 0.05 eV/Å, so either may be a shelf and no true minimum.", "top_above_the_reactants_eV": {"rev-vdW-DF2": 0.93, "r²SCAN+rVV10": 0.85, "optB88-vdW": 1.02, "RPBE": 1.09, "range": "0.24 eV, 25% of their mean size (0.17 eV without RPBE)"}, "reaction_energy_eV": {"rev-vdW-DF2": 0.2, "r²SCAN+rVV10": 0.08, "optB88-vdW": 0.26, "RPBE": 0.36, "range": "0.28 eV, 124% of their mean size (0.18 eV without RPBE)", "signs": "agree"}, "rates": {"about": "By transition-state theory, at kT/h over the highest in free energy of the top and the two sides, with no tunnelling, diffusion or count of equivalent paths. Where two fragments meet, a constant is per site, and is to be multiplied by both coverages. The adsorbate's atoms vibrate harmonically on a rigid slab, with imaginary modes and those under 50 cm⁻¹ raised to that, which understates the entropy of what is loosely bound.", "°C": [200, 300, 400], "forward": {"rev-vdW-DF2_zero_point_change_to_the_top_eV": -0.13, "rev-vdW-DF2_prefactor_over_the_top_at_300_°C_per_s": "3.4e+12", "log10_rate_constant_per_s": {"rev-vdW-DF2": [4.0, 5.5, 6.6], "r²SCAN+rVV10": [4.8, 6.2, 7.1], "optB88-vdW": [3.0, 4.7, 5.9], "RPBE": [2.2, 4.1, 5.4], "range": [2.6, 2.1, 1.7], "range_without_RPBE": [1.8, 1.5, 1.2]}}, "backward": {"rev-vdW-DF2_zero_point_change_to_the_top_eV": -0.02, "rev-vdW-DF2_prefactor_over_the_top_at_300_°C_per_s": "8.1e+12", "log10_rate_constant_per_s": {"rev-vdW-DF2": [5.4, 6.7, 7.7], "r²SCAN+rVV10": [4.9, 6.4, 7.3], "optB88-vdW": [5.0, 6.4, 7.4], "RPBE": [5.4, 6.7, 7.7], "range": [0.5, 0.3, 0.4], "range_without_RPBE": [0.5, 0.3, 0.4]}}}, "in_rev-vdW-DF2": {"apart": {"CH3C*": "C to 3 Ir", "CH2C*": "C to 3 Ir; C to 1 Ir", "H*": "H to 1 Ir"}, "along_the_path": {"before": {"eV_against_the_top_on_the_structures_mesh": -0.87, "parting_C2–H5_Å": 1.1, "bonded": "C to 3 Ir"}, "top": {"eV_against_the_top_on_the_structures_mesh": 0.0, "parting_C2–H5_Å": 1.57, "bonded": "C to 3 Ir; C to 1 Ir; H to 1 Ir"}, "after": {"eV_against_the_top_on_the_structures_mesh": -0.5, "parting_C2–H5_Å": 2.67, "bonded": "C to 3 Ir; C to 1 Ir; H to 3 Ir"}}, "at_the_top": {"bonds_to_the_slab_Å": {"C1–Ir(s)": [1.98, 1.99, 2.13], "C2–Ir(s)": [2.3], "H5–Ir(s)": [1.66]}, "own_bonds_Å": {"C1–C2": 1.44, "C2–H3": 1.09, "C2–H4": 1.09}, "bader_charge_e": -0.22, "bader_charges_e": {"C1": -0.37, "C2": -0.04, "H3": 0.08, "H4": 0.08, "H5": 0.03}, "work_function_eV": {"clean": 5.75, "with_it": 5.06}, "d_band_centre_of_the_bonded_atoms_when_clean_eV": -2.13, "largest_move_of_a_slab_atom_Å": 0.19, "wavenumbers_cm-1": "736i 205 263 275 446 503 506 868 1022 1060 1220 1399 1924 2995 3083", "structure_Å": "C1 0.00 0.00 1.29; C2 -0.86 -0.49 2.33; H3 -0.53 -1.37 2.89; H4 -1.44 0.24 2.89; H5 -2.13 -1.18 1.72; Ir(s) 1.29 -0.90 0.08; Ir(s) -0.15 1.57 0.08; Ir(s) -1.58 -0.89 0.18"}}, "run_times": ["a search for a fragment's poses with the learned potential PET-MAD (101 atoms): 169 s on 16 vCPUs (AMD EPYC).", "a search for a step's saddles with the learned potential PET-MAD (101 atoms): 780 s on 16 vCPUs (AMD EPYC).", "rev-vdW-DF2 search for a saddle and its ends in our DFT code, with the learned potential PET-MAD choosing the steps (101 atoms): 876 s on 16 vCPUs (AMD EPYC).", "rev-vdW-DF2 relaxation of a slab in our DFT code (96 atoms): 58 s on 16 vCPUs (AMD EPYC).", "rev-vdW-DF2 single point on a slab in our DFT code, with a search for lower electronic states, 3 runs (96 to 101 atoms): 30 to 457 s each on 16 vCPUs (AMD EPYC).", "r²SCAN+rVV10 single point on a slab in our DFT code, with a search for lower electronic states, 2 runs (96 to 101 atoms): 183 to 206 s each on 16 vCPUs (AMD EPYC).", "optB88-vdW single point on a slab in our DFT code, with a search for lower electronic states, 2 runs (96 to 101 atoms): 52 to 71 s each on 16 vCPUs (AMD EPYC).", "RPBE single point on a slab in our DFT code, with a search for lower electronic states, 2 runs (96 to 101 atoms): 39 to 46 s each on 16 vCPUs (AMD EPYC).", "rev-vdW-DF2 force constants of an adsorbate by finite differences in our DFT code (101 atoms): 617 s on 16 vCPUs (AMD EPYC)."]}